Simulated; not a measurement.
{"formula": "HgCd4Se5", "space_group": "R3m", "property": "Seebeck coefficient against doping and temperature", "of": {"carriers": "electrons"}, "method": {"name": "Boltzmann equation at a constant relaxation time, on HSE06's bands with spin–orbit coupling, as our own script fitted them to its levels and r²SCAN's", "program": "The DFT code and BoltzTraP2 26.3.1", "known_error": "In our tests on 16 doped crystals with gaps under 1 eV in r²SCAN, it missed 66 measured coefficients by 20 μV/K in the median, and nine in ten by under 70. Our checks add no k-points between the lines that a note describes, so a value can occasionally be off by several times what they show, above all where many bands cross near an edge, as in a supercell."}, "notes": ["Each mass is that of one parabolic band with as many electrons and the same conductivity or Seebeck coefficient.", "The values without an axis are for grains of all orientations side by side.", "While one sign of carrier conducts, the coefficient depends on how the relaxation time changes with energy, and not on its length. The second set of values has scattering in proportion to the density of states, which in doped crystals missed measurements by more, nearly always falling short, and sometimes had the wrong sign.", "The highest power factor is sought among the dopings of 10¹⁷ to 10²¹ per cm³ that give the coefficient the carriers' own sign, and leave the Fermi level within 0.5 eV of the gap.", "Doping only moves the Fermi level in the static crystal's bands, which is crude at 10²¹ per cm³. Phonon drag and polarons are left out, and whether the crystal can be so doped or so heated isn't calculated."], "caution": "Some of these results are doubtful; see the notes after them.", "values": {"net_doping_per_cm3": [1e+18, 1e+19, 1e+20, 1e+21], "seebeck_coefficient_microvolt_per_K": {"300 K": [-189, -61, null, null], "600 K": [-278, -115, null, null], "900 K": [-335, -159, null, null]}, "seebeck_coefficient_with_scattering_by_density_of_states_microvolt_per_K": {"300 K": [-140, -27, null, null], "600 K": [-219, -62, null, null], "900 K": [-269, -95, null, null]}, "seebeck_coefficient_by_axis_microvolt_per_K": {"a": {"300 K": [-189, -61, null, null], "600 K": [-279, -116, null, null], "900 K": [-336, -162, null, null]}, "c": {"300 K": [-189, -60, null, null], "600 K": [-277, -112, null, null], "900 K": [-331, -152, null, null]}}, "conductivity_over_relaxation_time_1e18_per_ohm_m_s": {"300 K": [0.29, 2.4, null, null], "600 K": [0.26, 2.3, null, null], "900 K": [0.24, 2.1, null, null]}, "conductivity_over_relaxation_time_by_axis_1e18_per_ohm_m_s": {"a": {"300 K": [0.31, 2.6, null, null], "600 K": [0.28, 2.4, null, null], "900 K": [0.25, 2.3, null, null]}, "c": {"300 K": [0.27, 2.2, null, null], "600 K": [0.24, 2.1, null, null], "900 K": [0.21, 1.9, null, null]}}, "undoped_seebeck_coefficient_microvolt_per_K": {"600 K": -593, "900 K": -409}, "undoped_seebeck_coefficient_with_scattering_by_density_of_states_microvolt_per_K": {"600 K": -722, "900 K": -478}, "undoped_seebeck_coefficient_by_axis_microvolt_per_K": {"a": {"600 K": -536, "900 K": -375}, "c": {"600 K": -742, "900 K": -498}}, "undoped_conductivity_over_relaxation_time_1e18_per_ohm_m_s": {"600 K": 0.00074, "900 K": 0.022}, "undoped_conductivity_over_relaxation_time_by_axis_1e18_per_ohm_m_s": {"a": {"600 K": 0.0008, "900 K": 0.023}, "c": {"600 K": 0.00061, "900 K": 0.018}}, "undoped_carriers_of_each_sign_per_cm3": {"600 K": 2500000000000000.0, "900 K": 8e+16}, "fermi_level_above_the_conduction_band_bottom_eV": {"300 K": [0.02, 0.17, null, null], "600 K": [-0.03, 0.15, null, null], "900 K": [-0.1, 0.12, null, null]}, "conductivity_mass_in_electron_masses": {"300 K": [0.096, 0.12, null, null], "600 K": [0.11, 0.12, null, null], "900 K": [0.12, 0.13, null, null]}, "seebeck_mass_in_electron_masses": {"300 K": [0.087, 0.096, null, null], "600 K": [0.092, 0.099, null, null], "900 K": [0.097, 0.1, null, null]}, "highest_power_factor_over_relaxation_time_1e10_W_per_m_K2_s": {"300 K": 1.1, "600 K": 3.1, "900 K": 5.5}, "doping_at_that_power_factor_per_cm3": {"300 K": 2e+18, "600 K": 7e+18, "900 K": 1e+19}, "seebeck_coefficient_at_that_power_factor_microvolt_per_K": {"300 K": -131, "600 K": -137, "900 K": -140}, "gap_of_these_bands_eV": 0.86}, "structure": {"cell": {"a": 4.322, "c": 52.879}, "sites": [["Hg", "3a", 0, 0, 0], ["Cd", "3a", 0, 0, 0.1997], ["Cd", "3a", 0, 0, 0.4], ["Cd", "3a", 0, 0, 0.5995], ["Cd", "3a", 0, 0, 0.7999], ["Se", "3a", 0, 0, 0.0503], ["Se", "3a", 0, 0, 0.2497], ["Se", "3a", 0, 0, 0.45], ["Se", "3a", 0, 0, 0.6494], ["Se", "3a", 0, 0, 0.8499]], "relaxed_in": "r²SCAN+rVV10", "starting_structure": "a calculated one from the Alexandria database"}, "ground_state": {"method": "r²SCAN+rVV10", "program": "dft", "energy_above_hull_meV_per_atom": 7, "magnetic_order": "none"}, "notes_on_the_results": {"notes": ["The bands are r²SCAN's, corrected by a fit to HSE06's own levels at 34 k-points. Near the edges the fit misses a point that is left out of it by about 5 meV, on average.", "The bands have a gap of 0.86 eV, against a gap of 0.42 eV in r²SCAN with spin–orbit coupling. HSE06 was made self-consistent on a thin k-mesh, which can widen a narrow gap by about 0.05 eV.", "The sums count the calculated bands' states within 1.2 eV of the band edges, with BoltzTraP2's limit on the Fermi function's argument (fd._FD_XMAX) set to 60. For the second set, our script finds the mean squared velocity at each energy in bins of 0.005 meV, on up to eight randomly shifted k-meshes.", "BoltzTraP2 interpolated the bands from 427 k-points that symmetry leaves distinct, and misses further points near the edges by about 1 meV. The crystal's lattice planes lie up to 17.6 Å apart, so each k-point near a band edge was put on a line of 16 across the zone, at right angles to those planes. As a check, the sums were repeated with lines of half as many, and with a Fourier series that is smoother from one line to the next, each time with other random shifts. That changes the given tables of Seebeck coefficients and conductivities by 1% or less, with a coefficient's size taken as at least 86 μV/K and at most 500.", "The undoped values hang on the gap, and the coefficient above all on the assumption that electrons and holes have the same relaxation time. At 600 and 900 K they hold only for a perfect crystal, since a real one's defects can outnumber so few carriers. At 300 K so few carriers cross the gap that they aren't given.", "A null Seebeck coefficient at one doping is where the Fermi level would lie over 0.5 eV beyond the gap, which wasn't calculated.", "The remaining notes are on the crystal's structure and ground state.", "In r²SCAN+rVV10, a gap as narrow as this crystal's is often half the real one, or less."]}, "run_times": {"this_property": ["r²SCAN single point, 2 runs (10 atoms): 14 s (49 k-points) and 14 s (169 k-points) on 4 vCPUs (AMD EPYC).", "r²SCAN single point with band energies, 2 runs (10 atoms, 100 k-points): 17 s (bands at 7 k-points) and 33 s (bands at 55 k-points) on 4 vCPUs (AMD EPYC).", "r²SCAN+SOC single point with band energies, 10 runs (10 atoms, 100 k-points): from 20 s (bands at 4 k-points) to 2.6 min (bands at 89 k-points) on 16 vCPUs, summing to 11 min.", "Gaussian-process model of a hybrid's correction to the bands, 3 runs: 1 s each on 4 vCPUs (Intel Xeon), summing to 3 s.", "HSE06+SOC single point with band energies, 3 runs (10 atoms, 16 k-points, light settings): from 2.6 min (bands at 9 k-points) to 3.6 min (bands at 12 k-points) on 32 vCPUs (AMD EPYC), summing to 9.5 min.", "BoltzTraP2, band interpolation and Boltzmann transport, 3 runs (10 atoms, 24 bands): from 34 s (427 irreducible k-points) to 39 s (223 irreducible k-points) on 4 vCPUs (AMD EPYC), summing to 1.8 min.", "Together these used 8.3 vCPU-hours."]}}